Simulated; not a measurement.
{"formula": "YGe3", "space_group": "Cmcm", "property": "phonon spectrum", "method": {"name": "harmonic phonons by finite displacements in r²SCAN", "program": "The DFT code for the forces and phonopy 4.13 for the interpolation, with our own scripts for the force constants and sums", "known_error": "In our tests on crystals that r²SCAN makes metals without moments, the entropy at 298 K was typically 2% from the measured one and at worst 13% too low (13 crystals), the highest optical frequency at Γ, without any longitudinal shift, typically 4% and at worst 14% (14), and the zone's boundary wasn't tested."}, "notes": ["The force constants are from frozen waves at 13 distinct wavevectors, on a superlattice that is at least 11 Å across.", "The electrons are smeared by 0.15 eV, which weakens any anomaly that comes from the Fermi surface.", "The sums over the modes are given whether or not the crystal survives to each temperature, and leave out anharmonicity, thermal expansion and the electrons' part.", "The k-points can move a metal's low modes far: in our tests a denser mesh raised one by half in one metal, and made a large imaginary one real in another.", "An instability that the Fermi surface causes between the calculated wavevectors could be missed, as could a weak one to a uniform strain.", "The Debye temperature is that of a Debye spectrum with the same mean frequency, and can lie far from the usual one, which rests on the sound waves.", "The dispersion's lines are in the reciprocal axes of the conventional cell, and run from Γ up to the wave that doubles the primitive cell. A point with * is interpolated, which is least sure for the lowest branches, and can make a real mode imaginary.", "Wavevectors q are in the reciprocal axes of the conventional cell. After ≡ comes the shortest equivalent one."], "values": {"has_imaginary_modes": false, "highest_frequency_cm-1": 253, "optical_frequencies_at_gamma_cm-1": [59, 61, 65, 65, 85, 106, 108, 109, 109, 116, 116, 142, 144, 166, 185, 186, 199, 209, 235, 244, 253], "frequencies_at_zone_boundary_cm-1": {"q = (1, 0, 0) ≡ (0, 1, 0)": [40, 44, 45, 45, 60, 65, 73, 77, 79, 93, 103, 109, 115, 126, 142, 145, 169, 185, 188, 198, 209, 234, 244, 252], "q = (1/2, 1/2, 1/2)": [59, 59, 69, 69, 98, 98, 104, 104, 106, 106, 121, 121, 126, 126, 151, 151, 165, 165, 192, 192, 232, 232, 242, 242], "q = (1/2, 1/2, 0)": [74, 92, 99, 107, 107, 116, 119, 120, 122, 122, 127, 138, 157, 165, 167, 168, 172, 176, 180, 183, 206, 236, 245, 245], "q = (1, 0, 1/2) ≡ (0, 1, 1/2)": [97, 97, 102, 102, 109, 109, 122, 122, 124, 124, 132, 132, 146, 146, 171, 171, 173, 173, 177, 177, 227, 227, 246, 246], "q = (0, 0, 1/2)": [98, 98, 103, 103, 109, 109, 123, 123, 126, 126, 132, 132, 145, 145, 167, 167, 174, 174, 179, 179, 227, 227, 246, 246]}, "dispersion_cm-1": {"(ζ, 0, 0)": {"ζ = 0": [0, 0, 0, 59, 61, 65, 65, 85, 106, 108, 109, 109, 116, 116, 142, 144, 166, 185, 186, 199, 209, 235, 244, 253], "ζ = 1/4*": [57, 72, 82, 83, 90, 91, 92, 95, 111, 117, 121, 122, 129, 139, 155, 161, 166, 178, 188, 194, 207, 238, 241, 251], "ζ = 1/2": [74, 92, 98, 107, 107, 116, 118, 120, 122, 122, 127, 138, 157, 165, 167, 169, 172, 176, 181, 182, 206, 236, 245, 246], "ζ = 3/4*": [63, 69, 79, 83, 84, 91, 97, 107, 111, 117, 123, 123, 127, 133, 155, 156, 169, 178, 189, 195, 207, 238, 241, 250], "ζ = 1": [40, 44, 45, 45, 60, 65, 73, 77, 79, 93, 103, 109, 115, 126, 142, 145, 169, 185, 188, 198, 209, 234, 244, 252]}, "(0, ζ, 0)": {"ζ = 0": [0, 0, 0, 59, 61, 65, 65, 85, 106, 108, 109, 109, 116, 116, 142, 144, 166, 185, 186, 199, 209, 235, 244, 253], "ζ = 1/4*": [12, 12, 19, 58, 61, 62, 68, 84, 105, 105, 105, 109, 116, 118, 142, 144, 166, 185, 186, 199, 209, 235, 244, 253], "ζ = 1/2": [23, 24, 38, 55, 58, 60, 70, 81, 98, 100, 104, 109, 115, 122, 142, 144, 167, 185, 186, 198, 209, 235, 244, 252], "ζ = 3/4*": [33, 35, 50, 52, 55, 60, 72, 78, 88, 95, 103, 109, 115, 125, 142, 145, 169, 185, 187, 198, 209, 234, 244, 252], "ζ = 1": [40, 44, 45, 45, 60, 65, 73, 77, 79, 93, 103, 109, 115, 126, 142, 145, 169, 185, 188, 198, 209, 234, 244, 252]}, "(0, 0, ζ)": {"ζ = 0": [0, 0, 0, 59, 61, 65, 65, 85, 106, 108, 109, 109, 116, 116, 142, 144, 166, 185, 186, 199, 209, 235, 244, 253], "ζ = 1/8*": [29, 38, 54, 67, 72, 77, 78, 93, 94, 112, 114, 118, 119, 122, 150, 150, 166, 176, 183, 195, 209, 235, 243, 253], "ζ = 1/4*": [57, 72, 85, 86, 89, 91, 100, 109, 109, 116, 124, 126, 134, 135, 152, 162, 166, 168, 177, 187, 211, 237, 240, 252], "ζ = 3/8*": [83, 91, 97, 101, 107, 108, 116, 118, 122, 122, 132, 137, 138, 147, 149, 170, 172, 174, 176, 179, 217, 235, 242, 250], "ζ = 1/2": [98, 98, 103, 103, 109, 109, 123, 123, 126, 126, 132, 132, 145, 145, 167, 167, 174, 174, 179, 179, 227, 227, 246, 246]}}, "density_of_states": {"bin_width_cm-1": 20, "percent_of_modes": [0, 0, 2, 8, 14, 18, 14, 8, 14, 7, 3, 6, 8]}, "mean_frequency_cm-1": 143, "mean_frequency_by_element_cm-1": {"Y": 151, "Ge": 140}, "debye_temperature_of_the_mean_frequency_K": 274, "widest_gap_cm-1": 0, "zero_point_energy_meV_per_atom": 26.6, "vibrational_free_energy_meV_per_atom": {"50 K": 26, "100 K": 22, "200 K": 0, "298 K": -32, "600 K": -176, "1000 K": -427}, "vibrational_entropy_J_per_K_mol_atoms": {"50 K": 3.8, "100 K": 13.0, "200 K": 27.3, "298 K": 36.6, "600 K": 53.6, "1000 K": 66.3}, "isochoric_heat_capacity_J_per_K_mol_atoms": {"50 K": 8.6, "100 K": 17.6, "200 K": 22.6, "298 K": 23.9, "600 K": 24.7, "1000 K": 24.8}, "isochoric_specific_heat_at_298_K_J_per_g_K": 0.311, "mean_on_site_force_constant_N_per_m": {"Y": 127, "Ge": 99}, "rms_displacement_along_one_axis_at_298_K_Å": {"Y": 0.073, "Ge": 0.092}, "rms_displacement_along_one_axis_at_0_K_Å": {"Y": 0.037, "Ge": 0.044}, "rms_displacement_by_axis_at_298_K_Å": {"Y": {"a": 0.072, "b": 0.076, "c": 0.072}, "Ge": {"a": 0.098, "b": 0.086, "c": 0.092}}}, "structure": {"cell": {"a": 4.017, "b": 21.13, "c": 3.896}, "sites": [["Y", "4c", 0, 0.0838, 0.25], ["Ge", "4c", 0, 0.4622, 0.25], ["Ge", "4c", 0, 0.6904, 0.25], ["Ge", "4c", 0, 0.8074, 0.25]], "relaxed_in": "r²SCAN", "starting_structure": "a calculated one from the Materials Project"}, "ground_state": {"method": "r²SCAN", "program": "dft", "energy_above_hull_meV_per_atom": 43, "magnetic_order": "none"}, "notes_on_the_results": {"notes": ["The zone's boundary is listed only where a wave doubles the cell. The softest mode there has 95% of its kinetic energy on Ge, and moves the atoms mostly along a. Ge moves furthest.", "The spectrum has no gap wider than 6 cm⁻¹."]}, "run_times": {"this_property": ["r²SCAN single point (8 atoms, 768 k-points): 34 s on 4 vCPUs (AMD EPYC).", "r²SCAN single point, 73 runs: from 24 s (8 atoms, 768 k-points) to 7.4 min (64 atoms, 96 k-points) on 16 vCPUs (AMD EPYC), summing to 3.2 h.", "phonopy, phonon spectrum and thermal properties from given force constants (8 atoms): 2 s on 4 vCPUs (Intel Xeon).", "phonopy, phonon density of states from given force constants (8 atoms): 1 s on 4 vCPUs (Intel Xeon).", "phonopy, phonon dispersion from given force constants (8 atoms): 1 s on 4 vCPUs (Intel Xeon).", "Together these used 52 vCPU-hours."]}}